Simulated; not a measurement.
{"material": "amorphous Si₆₀C₄₀ at 2.266 g/cm³", "nominal_atomic_percent": {"C": 40.0, "Si": 60.0}, "how_its_cells_were_made": "Learned potentials (NEPs) cooled 6 melts of about 100 atoms (starting temperature 3200 to 3500 K) at 28 to 470 K/ps, at the stated density. Of several coolings of each, the amorphous one of lowest energy was annealed by the learned potential PET-MAD. The amorphous ones were 5 from the NEP fitted to PBEsol. VASP, in r²SCAN+rVV10 without spin, then relaxed each glass's atoms at 0 K. Springs hindered gas molecules from forming while it was hot. The density is an input. So fast a quench leaves far more dangling bonds than a real film has, and the composition may really crystallise or unmix.", "remarks": ["Some of these results are doubtful; see the notes after them."], "cell": "Number 2 of 3. One cell's values scatter about the glass's.", "atoms_in_the_cell": {"C": 40, "Si": 60}, "structure": {"method": "A learned potential's quench, last relaxed in r²SCAN+rVV10 by our DFT code.", "cubic_cell_side_angstrom": 11.664, "positions_angstrom": {"C": [[5.36, 0.07, 9.09], [4.18, 9.65, 6.75], [0.64, 3.7, 4.26], [4.45, 6.47, 7.59], [1.03, 0.9, 6.6], [6.14, 9.01, 4.2], [2.3, 5.12, 9.31], [0.22, 5.03, 6.95], [4.22, 8.85, 9.64], [10.16, 3.31, 8.66], [8.31, 10.42, 8.71], [5.31, 8.0, 0.71], [9.31, 3.51, 5.9], [11.13, 9.82, 7.36], [10.96, 7.6, 5.67], [3.0, 4.04, 6.39], [4.92, 3.34, 8.47], [7.4, 1.93, 8.26], [5.33, 5.85, 10.2], [2.28, 10.9, 8.65], [7.17, 5.15, 7.64], [7.75, 7.65, 9.56], [7.74, 4.84, 10.97], [6.36, 2.82, 5.59], [5.32, 0.64, 3.68], [7.3, 3.89, 3.19], [2.14, 1.04, 3.7], [3.92, 3.53, 3.73], [6.66, 11.36, 6.24], [9.65, 0.62, 6.77], [5.45, 5.84, 5.08], [2.06, 2.46, 8.61], [3.97, 1.01, 6.54], [2.31, 6.26, 4.97], [8.98, 9.84, 5.17], [11.49, 10.86, 4.36], [1.85, 7.81, 7.83], [8.56, 1.04, 4.1], [6.91, 8.18, 6.66], [11.17, 0.63, 9.34]], "Si": [[2.43, 0.7, 5.57], [5.22, 2.59, 0.25], [8.2, 5.54, 2.83], [8.92, 3.46, 11.6], [5.35, 10.32, 10.39], [11.21, 0.54, 5.74], [8.16, 8.59, 7.95], [4.67, 9.7, 1.13], [1.3, 9.61, 7.49], [8.06, 2.82, 4.66], [8.42, 11.49, 5.56], [10.71, 9.51, 5.4], [1.59, 10.85, 3.61], [3.85, 1.81, 3.26], [8.79, 5.84, 0.55], [3.79, 5.72, 6.04], [10.45, 5.05, 8.22], [3.98, 11.25, 7.82], [2.89, 7.78, 3.98], [4.91, 7.54, 10.72], [9.18, 2.3, 7.49], [7.17, 0.7, 2.83], [7.67, 9.48, 10.26], [1.54, 6.91, 9.53], [1.06, 8.72, 11.52], [2.68, 9.68, 5.54], [7.01, 0.07, 8.06], [10.82, 2.31, 9.97], [2.41, 9.16, 1.96], [5.87, 9.61, 6.01], [1.13, 0.8, 8.44], [4.21, 5.12, 8.94], [7.14, 5.88, 9.48], [5.64, 4.08, 4.31], [10.1, 11.17, 8.27], [5.83, 2.0, 9.56], [10.37, 0.62, 3.43], [0.93, 6.72, 6.25], [11.14, 4.0, 5.57], [2.38, 4.28, 4.59], [5.87, 6.58, 1.69], [2.59, 9.75, 10.1], [6.14, 6.46, 6.75], [9.33, 6.66, 4.86], [3.76, 8.15, 7.89], [0.51, 2.02, 3.73], [5.59, 1.06, 5.52], [7.84, 8.5, 4.98], [5.91, 4.81, 11.65], [6.47, 3.36, 7.4], [1.64, 3.46, 10.1], [1.7, 4.22, 7.71], [3.58, 2.61, 7.44], [5.84, 10.5, 3.0], [10.37, 8.11, 7.51], [7.22, 2.68, 1.58], [8.79, 5.21, 6.66], [5.23, 7.31, 3.87], [10.89, 6.92, 9.49], [9.18, 7.76, 10.86]]}}, "density": {"method": "It's an input.", "g_per_cm3": 2.27}, "pressure": {"method": "The static pressure at that density, in r²SCAN+rVV10 by our DFT code.", "known_error": "It was within 1.5 GPa of VASP's in 19 films. It depends on the quench, and isn't a prediction of a deposited film's stress.", "gpa": -5.7}, "thermal_conductivity": {"method": "Calculated by the harmonic theory of Allen and Feldman, in r²SCAN+rVV10 without spin, by our plane-wave PAW DFT code. That relaxed the cell's atoms again at its volume, to 0.003 eV/Å, and found its force constants by perturbation theory, at 500 eV and the k-point (¼, ¼, ¼). They were interpolated to 4×4×4 wavevectors. The long-ranged forces of the Born charges are left out in this cell, where the filled and empty levels at that k-point, which may be a defect's, lie within 0.5 eV, and the levels there are smeared by 0.05 eV. A mode's diffusivity sums its couplings to the others by the heat flux, and we gave that sum's delta function a Gaussian's standard deviation of 1.4 meV, which is four spacings of the lower half of the modes. The modes have Bose–Einstein statistics, and the structure is frozen at every temperature. Anharmonicity, the long free paths of sound waves, any electrons' heat and a film's interfaces are left out.", "known_error": "It failed its check, and can read far too low. For 17 films of silicon nitride, silicon and carbon at room temperature, it gave a median 0.7 of the measured value, and 0.4 to 1.0 for eight in ten. It told them apart no better than one constant does. Hydrogenated silicon came out at a third of the measured value, and a bulk diamond-like carbon at under a tenth. Three carbon films read 0.8 to 1.5 at room temperature, and 0.4 to 0.9 at 100 K.", "cautions": ["Some of these results are doubtful; see the notes after them."], "at_300_k_w_per_m_k": 0.799, "along_x_y_and_z_at_300_k_w_per_m_k": [0.896, 0.979, 0.521], "by_temperature_w_per_m_k": {"100 K": 0.374, "150 K": 0.552, "200 K": 0.67, "250 K": 0.747, "300 K": 0.799, "400 K": 0.86, "500 K": 0.893, "600 K": 0.912}, "notes_on_the_results": {"cautions": ["In this cell, halving or doubling the Gaussian changes the value at 100 K by 17%."]}}, "notes_on_the_results": {"remarks": ["1 of the 6 melts ended with crystallites or stacked layers, and is left out.", "At this density 2 of the 6 melts ended with a large hole, or with no network that runs through the cell in all three directions, and are left out.", "The cells that count have small voids, as 4% of their volume lies over 2.5 Å from any atom."]}, "run_times": ["r²SCAN+rVV10 relaxation, perturbation theory and Allen–Feldman sums in our DFT code (100 atoms): 621 s on 16 vCPUs (AMD EPYC)."]}